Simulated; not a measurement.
{"fragment": "BC", "formula": "BC", "face": "Al₃Ta(110)", "about": "Part of a survey of atoms and small clusters of C, B, Si and P, some with N or O, which a precursor or co-reactant might leave in the thermal atomic layer deposition of Al3Ta on itself. The slab was cut from the crystal at rev-vdW-DF2's lattice (a = 3.846, c = 8.550 Å), and is 8.1 Å thick, with its lowest 57% of atoms held and Al outermost. In rev-vdW-DF2 it had the lowest surface energy of 23 endings of 9 low-index faces that aren't polar, each in its smallest cell, at chemical potentials midway between those of the film's equilibria with its two neighbouring solids. In rev-vdW-DF2's tests of this slab with Cl, CO and an adatom, a finer k-mesh than the energies' moved an energy of adsorption by up to 0.01 eV (0.7%), a wider cell (where the site was the same) by 0.01 eV (0.6%), and more held layers by 0.04 eV (2.3%), where the percentages are of those energies' mean size.", "method": "Plane-wave PAW DFT. rev-vdW-DF2 made the structures and vibrations, from starts that learned potentials proposed, and r²SCAN+rVV10, optB88-vdW and RPBE are single points on those structures. optB88-vdW is close kin to rev-vdW-DF2, so their agreement shows little, and RPBE has no dispersion, so it binds large fragments too weakly. A star marks what is adsorbed. Each fragment is alone in its cell on a clean face, where a film that grows is crowded and rough. Energies are electronic, with no zero-point energy unless they say so. The slab is Al66Ta18, with its lowest 48 atoms held, in a cell of 1.40 nm² by 22.5 Å, with a dipole correction. Its k-mesh is 2×2 shifted for structures and 3×3 for energies, which are extrapolated from a Gaussian smearing of 0.2 eV. Each energy had a search for lower electronic states. rev-vdW-DF2's also tested for a magnet, and the other methods have spin only where it found one. Free molecules and solids were relaxed in rev-vdW-DF2 too, in cells and meshes of their own, and each method has one cutoff for them and the slab. Atoms count as bonded within 1.22 times the sum of their covalent radii plus 0.1 Å, and hollows of different stacking aren't told apart. Wavenumbers are with the slab held still, so by the reduced mass the stretch of a bond to one of its atoms is too low, by up to about half where that atom is much the lighter.", "search": "The learned potential PET-MAD relaxed 40 starts, which were made by docking it at random sites. It then tried 16 changes to the lowest. Another learned potential relaxed 48 more starts. DFT relaxed 4 of the proposed structures.", "known_errors": ["Against 9 binding energies of H, O and small molecules on Ru, Rh and Ir, derived from measurements, the mean absolute error was 0.33 eV (29% of the mean size) in rev-vdW-DF2, 0.49 (43%) in r²SCAN+rVV10, 0.33 (29%) in optB88-vdW and 0.29 (25%) in RPBE. In rev-vdW-DF2, all of them were too strong. RPBE's error is mostly that of NH₃ and two alkanes, which it binds too weakly or not at all. In rev-vdW-DF2, 7 differences between them of over 0.2 eV (0.61 on average) were 25% off, and 100% had the right sign. So rev-vdW-DF2 missed our pass mark (0.2 eV and 25%, with differences under 50% off and 85% right in sign). Trends between faces are barely tested. No measured case had a halogen, a precursor or a large ligand, or was on Mo or a compound.", "No measured case had B, Si, P, a bare cluster or a C–C scission, and the error in an energy of formation grows with each atom.", "A random 75 early fragments were searched again, about three times as hard and from another seed. In rev-vdW-DF2 that found a state over 0.1 eV lower (3% of a mean formation energy) in 6 of them, by at most 0.8 eV. The larger ones among them had had about 50 to 65 starts on PET-MAD, where later ones have 112."], "formation_energy_eV": {"reaction": "BH3(g) + CH4(g) → BC* + 3.5 H2(g)", "rev-vdW-DF2": 1.5, "r²SCAN+rVV10": 1.78, "optB88-vdW": 1.54, "RPBE": 1.99, "range": "0.49 eV, 29% of their mean size (0.28 eV without RPBE)", "signs": "agree"}, "in_rev-vdW-DF2": {"bonded": "B to 1 Al and 1 Ta; C to 2 Al and 1 Ta", "bonds_to_the_slab_Å": {"B1–Al(s)": [2.1], "B1–Ta(s)": [2.39], "C2–Al(s)": [1.96, 1.98], "C2–Ta(s)": [2.48]}, "own_bonds_Å": {"B1–C2": 1.46}, "bader_charge_e": -2.54, "bader_charges_e": {"B1": -0.07, "C2": -2.48}, "work_function_eV": {"clean": 4.01, "with_it": 4.34}, "d_band_centre_of_the_bonded_atoms_when_clean_eV": 0.47, "largest_move_of_a_slab_atom_Å": 0.24, "wavenumbers_cm-1": "149 322 361 490 498 1223", "poses_and_their_eV_above_it_on_the_structures_mesh": [["B to 1 Al and 1 Ta; C to 2 Al and 1 Ta", 0.0], ["B to 3 Al and 1 Ta; C to 3 Al", 0.28], ["B to 3 Al and 1 Ta; C to 3 Al and 1 Ta", 0.41]], "structure_Å": "B1 0.00 0.00 0.96; C2 0.46 -1.38 0.92; Ta(s) 0.52 -0.36 -1.34; Al(s) -0.87 1.77 0.23; Al(s) 1.92 -2.44 0.15; Al(s) -0.95 -2.50 0.12"}, "run_times": ["a search for a fragment's poses with the learned potential PET-MAD (86 atoms): 234 s on 16 vCPUs (Intel Xeon).", "relaxations with a learned potential, and not DFT (86 atoms): 5 s on one shared H100.", "rev-vdW-DF2 relaxation of a slab, 5 runs (84 to 86 atoms): 35 to 148 s each on 16 vCPUs (AMD EPYC, Intel Xeon).", "rev-vdW-DF2 single point on a slab, with a search for lower electronic states, 3 runs (84 to 86 atoms): 15 to 187 s each on 16 vCPUs (AMD EPYC, Intel Xeon).", "r²SCAN+rVV10 single point on a slab, with a search for lower electronic states, 2 runs (84 to 86 atoms): 89 to 180 s each on 16 vCPUs (AMD EPYC).", "optB88-vdW single point on a slab, with a search for lower electronic states, 2 runs (84 to 86 atoms): 43 to 57 s each on 16 vCPUs (AMD EPYC).", "RPBE single point on a slab, with a search for lower electronic states, 2 runs (84 to 86 atoms): 25 to 74 s each on 16 vCPUs (AMD EPYC, Intel Xeon).", "rev-vdW-DF2 force constants of an adsorbate by finite differences in the DFT code (86 atoms): 334 s on 16 vCPUs (Intel Xeon)."]}